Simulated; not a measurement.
{"formula": "C12H11N3O2", "space_group": "P-1", "property": "relaxed structure and formation energy", "method": {"name": "r²SCAN+rVV10", "program": "dft", "known_error": "On molecular and organic crystals with hydrogen in our tests, none with a Hubbard U, it put 14 formation energies 0.1 eV per atom below their measured enthalpies, and made volumes 5% too small, on average. Its competing phases and elements may have used any of our builds. Put on one zero, their energies agreed within 0.13 meV per atom in nine of ten, but about one magnetic run in fifty ended in another state."}, "notes": ["The hull is built from a list of measured and predicted phases of these elements, in the same method. Most of those were relaxed by a learned potential and then loosely by DFT, which in a few left the potential's cell as it was.", "The formation energy leaves out zero-point energy, which matters with so much hydrogen, and in our tests those of compounds rich in N–H bonds lay 0.06 to 0.19 eV per atom below their measured enthalpies.", "The cohesive energy is relative to free atoms, and not to free molecules.", "An organic compound can lie far above the hull and still keep, since its bonds change only over high barriers.", "The groups are judged by their atoms' distances, and leave out bonds to metals.", "A label such as C1 counts that element's sites, in the structure's order.", "The formation energy is relative to graphite, H₂ molecules, O₂ molecules and N₂ molecules.", "Our list of phases has no other structure of this formula, so none was compared.", "In a crystal of molecules, the gap in r²SCAN+rVV10 was typically 35 to 45% narrower than by G₀W₀ in our tests."], "values": {"formation_energy_eV_per_atom": -0.075, "energy_above_hull_meV_per_atom": 289, "cohesive_energy_eV_per_atom": 5.01, "band_gap_eV": 2.85, "gap_is_direct": false, "least_direct_gap_eV": 2.87, "density_g_per_cm3": 1.47, "volume_Å3_per_atom": 9.24, "magnetic_order": "none", "covalent_groups_of_non_metals_per_formula_unit": {"C12H11N3O2": 1}, "dimensions_of_bonding": 0, "is_polar": false, "nearest_neighbours_Å": {"H–N": 1.04, "C–H": 1.08, "C–O": 1.24, "C–N": 1.29, "C–C": 1.38}, "neighbours": {"C1, C2, C5, C6 and C10": "1 H at 1.08 Å and 2 C at 1.38 to 1.40 Å (C–C–C 120 to 121°)", "C3": "3 H at 1.09 Å and 1 C at 1.47 Å", "C4": "1 O at 1.24 Å, 1 N at 1.36 Å and 1 C at 1.46 Å", "C7": "1 O at 1.33 Å and 2 C at 1.38 and 1.47 Å", "C8 and C9": "3 C at 1.38 to 1.46 Å", "C11 and C12": "1 H at 1.08 to 1.10 Å, 1 N at 1.29 to 1.30 Å and 1 C at 1.42 to 1.45 Å (N–C–C 112 to 121°)", "H1, H2, H3, H4, H6, H7, H8, H9, H10 and H11": "1 C at 1.08 to 1.10 Å", "H5": "1 N at 1.04 Å, facing 1 O at 1.83 Å (N–H···O 169°)", "O1": "1 C at 1.24 Å", "O2": "1 C at 1.33 Å and 1 N at 1.41 Å (C–O–N 110°)", "N1": "1 H at 1.04 Å, 1 N at 1.35 Å and 1 C at 1.36 Å (N–N–C 123°)", "N2": "1 C at 1.30 Å and 1 O at 1.41 Å (C–N–O 105°)", "N3": "1 C at 1.29 Å and 1 N at 1.35 Å (C–N–N 116°)"}, "lowest_mixture_of_other_formulas": [{"formula": "C", "share_of_atoms": 0.411}, {"formula": "NH3·H2O", "space_group": "Pbca", "share_of_atoms": 0.25, "formation_energy_eV_per_atom": -0.675}, {"formula": "NH4CH2O2N", "space_group": "Ibam", "share_of_atoms": 0.196, "formation_energy_eV_per_atom": -0.731, "structure_is_from": "the Materials Project"}, {"formula": "NH3", "space_group": "P2_13", "share_of_atoms": 0.143, "formation_energy_eV_per_atom": -0.365, "structure_is_from": "the Materials Project"}], "energy_above_that_mixture_meV_per_atom": 289}, "structure": {"cell": {"a": 6.617, "b": 7.08, "c": 11.157, "alpha": 85.76, "beta": 83.11, "gamma": 88.63}, "sites": [["C", "2i", 0.0574, 0.435, 0.3296], ["C", "2i", 0.0639, 0.4584, 0.204], ["C", "2i", 0.1658, 0.9142, 0.0855], ["C", "2i", 0.2064, 0.885, 0.3692], ["C", "2i", 0.2249, 0.3641, 0.3824], ["C", "2i", 0.2412, 0.4118, 0.1314], ["C", "2i", 0.3383, 0.8569, 0.1523], ["C", "2i", 0.3664, 0.8405, 0.2731], ["C", "2i", 0.4039, 0.3157, 0.31], ["C", "2i", 0.4098, 0.3409, 0.1841], ["C", "2i", 0.4185, 0.7648, 0.639], ["C", "2i", 0.4252, 0.2148, 0.7284], ["H", "2i", 0.0683, 0.4851, 0.8361], ["H", "2i", 0.0259, 0.847, 0.1273], ["H", "2i", 0.081, 0.5299, 0.6137], ["H", "2i", 0.1414, 0.0672, 0.0875], ["H", "2i", 0.1285, 0.9157, 0.5496], ["H", "2i", 0.1989, 0.8806, -0.0086], ["H", "2i", 0.2181, 0.3409, 0.4798], ["H", "2i", 0.2484, 0.4284, 0.0335], ["H", "2i", 0.2902, 0.8106, 0.7021], ["H", "2i", 0.3379, 0.2405, 0.6532], ["H", "2i", 0.4528, 0.6971, 0.8727], ["O", "2i", 0.0377, 0.9474, 0.345], ["O", "2i", 0.4876, 0.1856, 0.9142], ["N", "2i", 0.2398, 0.862, 0.4874], ["N", "2i", 0.3358, 0.2313, 0.8379], ["N", "2i", 0.4124, 0.7832, 0.5239]], "relaxed_in": "r²SCAN+rVV10", "before_relaxation": {"source": "a measured one from the Crystallography Open Database", "space_group": "P-1", "cell": {"a": 6.656, "b": 7.487, "c": 11.305, "alpha": 87.32, "beta": 84.64, "gamma": 87.88}, "sites": [["C", "2i", 0.0675, 0.4409, 0.3233], ["C", "2i", 0.0701, 0.4544, 0.2015], ["C", "2i", 0.1634, 0.9088, 0.0931], ["C", "2i", 0.2072, 0.8862, 0.3748], ["C", "2i", 0.2312, 0.3708, 0.3762], ["C", "2i", 0.2396, 0.3973, 0.1331], ["C", "2i", 0.3348, 0.8544, 0.1625], ["C", "2i", 0.3642, 0.841, 0.2793], ["C", "2i", 0.4037, 0.3115, 0.3077], ["C", "2i", 0.4038, 0.3264, 0.186], ["C", "2i", 0.4198, 0.7675, 0.6388], ["C", "2i", 0.4303, 0.216, 0.7206], ["H", "2i", 0.0417, 0.4983, 0.8342], ["H", "2i", 0.0435, 0.8528, 0.1282], ["H", "2i", 0.0466, 0.5202, 0.6299], ["H", "2i", 0.1434, 0.0364, 0.0932], ["H", "2i", 0.15, 0.908, 0.545], ["H", "2i", 0.1922, 0.8726, 0.0128], ["H", "2i", 0.2273, 0.3626, 0.4587], ["H", "2i", 0.2431, 0.4066, 0.0507], ["H", "2i", 0.3092, 0.8072, 0.6882], ["H", "2i", 0.3656, 0.2371, 0.6516], ["H", "2i", 0.4826, 0.7122, 0.8613], ["O", "2i", 0.0417, 0.9503, 0.3494], ["O", "2i", 0.494, 0.1901, 0.9023], ["N", "2i", 0.2397, 0.8615, 0.4894], ["N", "2i", 0.3424, 0.2356, 0.8258], ["N", "2i", 0.4137, 0.7831, 0.527]]}}, "measured": ["Measured at an unlisted temperature: a = 6.656 Å, b = 7.487 Å, c = 11.305 Å, α = 87.32°, β = 84.64° and γ = 87.88° (Jin et al., Acta Crystallographica E, 2010; COD 2224776). The relaxed volume is 7.6% smaller. In the measured cell, the relaxed fractional coordinates put every atom but H within 0.15 Å of its measured place, and every H within 0.29 Å. A measured place of H is often rough, above all where it was found with X-rays, which hardly see H and put it too near the atom that it is bonded to."], "notes_on_the_results": {"notes": ["DFT reaches this structure both by itself and after a learned potential has taken the relaxation's first steps. No distortion of lower symmetry was looked for, except any that an order of spins or orbitals brings, so the crystal may be unstable against one.", "Its volume ends 8% smaller than in the measured structure from which it began. The calculation leaves out thermal and zero-point expansion.", "The strongest bonds, judged by their lengths, form separate C₁₂H₁₁O₂N₃ groups, and the shortest contact between those is H–O at 1.83 Å. Between atoms other than H it is O–N at 2.85 Å.", "No moments survive from a start with parallel spins.", "The band gap is indirect, from a point near k = (0.16, 0.42, 0.47) to the zone-boundary point k = (0.5, 0.5, 0). The least direct gap lies at a point near k = (0.36, 0.5, 0.19). Here k is in the reciprocal axes of the conventional cell."]}, "run_times": {"relaxation_and_ground_state": ["The learned potential PET-MAD, first guess at the structure, which DFT may not use (56 atoms): 38 s on 4 vCPUs (Intel Xeon).", "r²SCAN+rVV10 single point, 2 runs (56 atoms, 18 k-points, spin-polarised): 15 to 23 s each on 16 vCPUs (Intel Xeon).", "r²SCAN+rVV10 relaxation, 5 runs (56 atoms): from 20 s (24 k-points, 2 steps) to 54 s (18 k-points, 19 steps) on 16 vCPUs (Intel Xeon), summing to 2.8 min.", "r²SCAN+rVV10 single point with band energies, 2 runs (56 atoms, 24 k-points): 20 s (bands at 46 k-points) and 42 s (bands at 105 k-points) on 16 vCPUs (Intel Xeon).", "Together these used 73 vCPU-minutes."]}}